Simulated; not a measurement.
{"material": "amorphous Fe₆₂B₂₁Si₁₀Mo₇", "nominal_atomic_percent": {"B": 21.0, "Fe": 62.0, "Mo": 7.0, "Si": 10.0}, "how_its_cells_were_made": "The learned potential PET-OMat-S 1.0 cooled 4 melts of about 100 atoms (starting temperature 2400 to 2600 K) at 65 to 72 K/ps, with its pressure corrected to DFT's, to 45% of their starting temperature, and then to 300 K in a few ps. VASP, in r²SCAN at one k-point, with collinear spin from a ferromagnetic start, then relaxed each glass's atoms and volume at 0 K. So fast a quench leaves more disorder than a real glass has, and the composition may really crystallise or unmix.", "cell": "Number 1 of 4. One cell's values scatter about the glass's.", "atoms_in_the_cell": {"B": 20, "Fe": 60, "Mo": 7, "Si": 10}, "structure": {"method": "A learned potential's quench, relaxed in r²SCAN by VASP.", "cubic_cell_side_angstrom": 10.15, "positions_angstrom": {"B": [[7.96, 5.92, 3.43], [2.04, 2.57, 0.14], [9.6, 5.69, 6.34], [6.74, 7.63, 8.49], [2.11, 5.14, 3.99], [7.94, 7.47, 9.88], [6.87, 2.41, 7.71], [9.91, 0.65, 0.98], [6.23, 4.12, 7.64], [5.03, 7.08, 8.78], [9.7, 9.94, 9.62], [1.1, 7.74, 1.82], [3.52, 4.75, 7.1], [8.89, 5.91, 9.94], [1.8, 4.2, 2.53], [5.13, 2.46, 2.79], [0.8, 3.71, 9.77], [10.1, 3.12, 8.17], [5.17, 7.45, 5.78], [2.09, 7.32, 0.45]], "Fe": [[1.29, 3.0, 4.26], [6.87, 7.04, 1.77], [3.2, 8.48, 9.07], [8.22, 4.27, 7.71], [1.08, 9.7, 5.3], [4.57, 4.91, 8.86], [3.82, 6.24, 4.6], [2.85, 1.0, 4.54], [7.8, 5.25, 5.44], [9.29, 7.05, 2.12], [0.13, 7.59, 6.91], [5.18, 8.78, 7.44], [6.01, 8.69, 10.1], [3.72, 3.91, 3.55], [7.8, 9.28, 4.07], [9.03, 7.29, 4.84], [0.49, 1.59, 9.44], [2.8, 4.48, 0.66], [8.76, 1.48, 7.82], [2.33, 6.16, 8.78], [8.18, 4.91, 1.6], [5.45, 1.33, 1.01], [6.18, 6.18, 7.17], [8.86, 3.66, 9.84], [8.14, 9.2, 8.46], [9.2, 1.28, 4.97], [7.22, 2.93, 5.77], [4.7, 0.33, 3.14], [4.78, 8.14, 2.73], [8.56, 3.22, 3.74], [5.13, 4.6, 5.77], [3.88, 6.69, 7.07], [0.08, 7.7, 9.64], [4.97, 2.21, 4.94], [5.21, 3.99, 1.28], [7.23, 8.13, 6.31], [3.58, 8.61, 4.92], [9.81, 3.58, 6.06], [6.53, 3.14, 9.56], [0.85, 9.7, 8.05], [0.21, 5.22, 8.36], [10.04, 9.1, 3.07], [7.89, 0.98, 0.08], [6.39, 4.24, 3.48], [6.77, 1.42, 3.74], [8.62, 8.99, 0.97], [4.25, 6.8, 0.53], [6.76, 5.65, 9.62], [1.0, 1.62, 6.7], [8.67, 0.94, 2.51], [5.76, 0.73, 8.73], [2.55, 6.26, 2.28], [1.43, 9.55, 0.61], [6.32, 6.86, 4.26], [2.88, 0.81, 9.32], [2.45, 9.27, 2.83], [0.6, 5.56, 0.8], [6.93, 0.64, 6.48], [4.82, 2.66, 7.43], [8.47, 6.64, 7.94]], "Mo": [[0.17, 2.93, 1.66], [1.65, 5.35, 6.12], [3.49, 0.52, 6.92], [2.25, 3.33, 8.19], [10.1, 5.14, 3.62], [3.0, 1.99, 1.98], [1.38, 7.35, 4.27]], "Si": [[5.6, 9.59, 5.09], [4.9, 5.84, 2.58], [3.91, 9.63, 0.96], [0.9, 0.97, 3.11], [6.65, 9.69, 1.99], [9.11, 9.59, 6.32], [2.99, 3.0, 5.85], [2.32, 8.25, 6.82], [7.38, 2.75, 1.66], [4.16, 2.71, 9.77]]}}, "density": {"method": "The volume that VASP's r²SCAN gave after the learned potential's quench.", "known_error": "Against 31 measured amorphous metals it was 3% high on average, and its root-mean-square error in a change was 9%.", "g_per_cm3": 7.18}}